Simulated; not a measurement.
{"formula": "Cs3AgO2", "space_group": "Pnnm", "property": "effective masses", "method": {"name": "r²SCAN+rVV10 without spin–orbit coupling or phonons, as the bare bands' conductivity masses, averaged over each edge's carriers at 300 K", "program": "The DFT code and BoltzTraP2 26.3.1", "known_error": "In our tests against HSE06 with spin–orbit coupling, r²SCAN's mean masses were 8% off for the electrons of 12 semiconductors and 13% off for the holes of nine, which were mostly too light."}, "notes": ["A carrier's mass is the harmonic mean over directions.", "The distance to the next band is the least at one k-point, among the states within 0.1 eV of the edge.", "Coordinates of k are in the reciprocal axes of the conventional cell.", "The remaining notes are on the crystal's structure and ground state.", "r²SCAN+rVV10 puts Cu's and Ag's filled d levels too high, so such a compound's gap is typically 0.8 to 1.5 eV too narrow, and can close."], "values": {"electron_mass_mₑ": 1.0, "electron_masses_by_direction_mₑ": {"along c": 0.65, "along a": 0.84, "along b": 3.6}, "electron_density_of_states_mass_mₑ": 1.7, "effective_density_of_conduction_states_at_300_K_per_cm3": 5.7e+19, "conduction_bottom_at": "zone-boundary point k = (0, 0.5, 0.5)", "distance_to_the_next_conduction_band_eV": 0.0, "hole_mass_mₑ": 2.6, "hole_masses_by_direction_mₑ": {"along c": 2.1, "along a": 2.8, "along b": 3.0}, "hole_density_of_states_mass_mₑ": 3.6, "effective_density_of_valence_states_at_300_K_per_cm3": 1.7e+20, "valence_top_at": "zone-boundary point k = (0, 0.5, 0.5)", "distance_to_the_next_valence_band_eV": 0.0}, "structure": {"cell": {"a": 6.1, "b": 12.005, "c": 4.593}, "sites": [["Cs", "2a", 0, 0, 0], ["Cs", "4g", 0.3784, 0.2468, 0], ["Ag", "2c", 0, 0.5, 0], ["O", "4g", 0.234, 0.6187, 0]], "relaxed_in": "r²SCAN+rVV10", "starting_structure": "a calculated one from the Open Quantum Materials Database"}, "ground_state": {"method": "r²SCAN+rVV10", "program": "dft", "energy_above_hull_meV_per_atom": 23, "magnetic_order": "none"}, "notes_on_the_results": {"notes": ["Two bands meet at the conduction bottom, to within 5 meV.", "Two bands meet at the valence top, to within 5 meV.", "The remaining notes are on the crystal's structure and ground state.", "The crystal lies 23 meV per atom above another structure of this formula, one built by analogy with a form of Cs₃AuO₂, in space group P2_1/c."]}, "run_times": {"this_property": ["r²SCAN+rVV10 single point with band energies, 6 runs (12 atoms, 36 k-points): from 10 s (bands at 40 k-points) to 45 s (bands at 320 k-points) on 16 vCPUs (Intel Xeon), summing to 2.2 min.", "BoltzTraP2, band interpolation and Boltzmann transport (12 atoms, 6 bands, 546 irreducible k-points): 13 s on 4 vCPUs (AMD EPYC).", "Together these used 36 vCPU-minutes."]}}